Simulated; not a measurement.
{"step": "COOH* → CO* + OH*", "face": "Ir(211)", "about": "Part of a network of reactions for the thermal atomic layer deposition of Ir on itself. The slab was cut from the crystal at rev-vdW-DF2's lattice (a = 3.859 Å), and is 8.5 Å thick, with its lowest 50% of atoms held. It has (111) terraces three atoms wide, between (100) steps. In rev-vdW-DF2's tests of this slab with Cl, CO and an adatom, a finer k-mesh than the energies' moved an energy of adsorption by up to 0.008 eV (0.4%), a wider cell (where the site was the same) by 0.009 eV (0.5%), and more held layers by 0.02 eV (1.2%), where the percentages are of those energies' mean size.", "method": "Plane-wave PAW DFT in our DFT code. rev-vdW-DF2 made the structures and vibrations, from starts that learned potentials proposed, and r²SCAN+rVV10, optB88-vdW and RPBE are single points on those structures. optB88-vdW is close kin to rev-vdW-DF2, so their agreement shows little, and RPBE has no dispersion, so it binds large fragments too weakly. A star marks what is adsorbed. Each fragment is alone in its cell on a clean face, where a film that grows is crowded and rough. Energies are electronic, with no zero-point energy unless they say so. The slab is Ir72, with its lowest 36 atoms held, in a cell of 1.09 nm² by 25 Å, with a dipole correction. Its k-mesh is 2×2 shifted for structures and 3×3 shifted for energies, which are extrapolated from a Gaussian smearing of 0.2 eV. Each energy had a search for lower electronic states. rev-vdW-DF2's also tested for a magnet, and the other methods have spin only where it found one. Wavenumbers are with the slab held still, so by the reduced mass the stretch of a bond to one of its atoms is too low, by up to about half where that atom is much the lighter. Reactants and products are each at their lowest found, and apart, from runs that aren't among those timed here. Atoms count as bonded within 1.22 times the sum of their covalent radii plus 0.1 Å, and hollows of different stacking aren't told apart.", "search": "The learned potential PET-MAD began 18 scans and 40 guesses with the bonds half made, and refined the lowest, which it also tried at 24 other places. Another learned potential climbed from 32 copies of the lowest tops. DFT tried 2 of the lowest paths, and a lower one may exist. Moves between sites and conformers are taken to be faster than the step. One calculator jumped between all these structures, which is the likely cause of any warning on its trajectory's energy.", "known_errors": ["Against 15 barriers of small molecules on Ru, Rh, Ir and NiAl, derived from measurements (three are those of functionals that match molecular beams, one of them RPBE), the mean absolute error was 0.41 eV (46% of the mean size) in rev-vdW-DF2, 0.50 (55%) in r²SCAN+rVV10, 0.35 (39%) in optB88-vdW and 0.16 (18%) in RPBE. On average rev-vdW-DF2 put the 7 from the gas 0.56 eV (77%) too low, the 5 splittings on the surface 0.29 eV (31%) too low and the 3 recombinations 0.28 eV (22%) too high. In rev-vdW-DF2, 29 differences between them of over 0.2 eV (0.87 on average) were 58% off, and 86% had the right sign. So rev-vdW-DF2 missed our pass mark (0.2 eV and 25%, with differences under 50% off and 85% right in sign). RPBE met it. Trends between faces are barely tested. No measured case had a halogen, a precursor or a large ligand, or was on Mo or a silicide.", "A random 162 steps were searched again on PET-MAD alone, about three times as hard and from another seed. In rev-vdW-DF2 its top was over 0.1 eV lower (about 14% of a typical barrier) in 24, and that much higher in 11. Only 10 of the lower ones were converged saddles that lead to the products, and those were at most 0.5 eV lower.", "As a test of the program alone, VASP made r²SCAN+rVV10 single points on the same structures for 1099 steps of smaller fragments without spin. Its barriers differed from our DFT code's by a mean 0.004 eV (0.6% of their mean size), and by at most 0.03."], "outcome": "The top is a saddle that was converged on DFT's forces, with a negative curvature along its mode. DFT relaxations from its two sides gave the structures before and after it. Those could stop at 0.05 eV/Å, so either may be a shelf and no true minimum.", "top_above_the_reactants_eV": {"rev-vdW-DF2": 0.43, "r²SCAN+rVV10": 0.46, "optB88-vdW": 0.4, "RPBE": 0.41, "range": "0.06 eV, 14% of their mean size (0.06 eV without RPBE)"}, "reaction_energy_eV": {"rev-vdW-DF2": -1.0, "r²SCAN+rVV10": -1.12, "optB88-vdW": -1.03, "RPBE": -1.04, "range": "0.12 eV, 11% of their mean size (0.12 eV without RPBE)", "signs": "agree"}, "rates": {"about": "By transition-state theory, at kT/h over the highest in free energy of the top and the two sides, with no tunnelling, diffusion or count of equivalent paths. Where two fragments meet, a constant is per site, and is to be multiplied by both coverages. The adsorbate's atoms vibrate harmonically on a rigid slab, with imaginary modes and those under 50 cm⁻¹ raised to that, which understates the entropy of what is loosely bound.", "°C": [200, 300, 400], "forward": {"rev-vdW-DF2_zero_point_change_to_the_top_eV": -0.07, "rev-vdW-DF2_prefactor_over_the_top_at_300_°C_per_s": "1.6e+13", "log10_rate_constant_per_s": {"rev-vdW-DF2": [9.3, 10.0, 10.6], "r²SCAN+rVV10": [8.9, 9.7, 10.3], "optB88-vdW": [9.6, 10.3, 10.8], "RPBE": [9.5, 10.2, 10.7], "range": [0.7, 0.6, 0.5], "range_without_RPBE": [0.7, 0.6, 0.5]}}, "backward": {"rev-vdW-DF2_zero_point_change_to_the_top_eV": -0.02, "rev-vdW-DF2_prefactor_over_the_top_at_300_°C_per_s": "2.7e+12", "log10_rate_constant_per_s": {"rev-vdW-DF2": [-2.6, 0.1, 1.9], "r²SCAN+rVV10": [-4.3, -1.4, 0.7], "optB88-vdW": [-2.6, 0.0, 1.9], "RPBE": [-2.9, -0.2, 1.7], "range": [1.7, 1.5, 1.2], "range_without_RPBE": [1.7, 1.5, 1.2]}}}, "in_rev-vdW-DF2": {"apart": {"COOH*": "O to 1 Ir; C to 1 Ir", "CO*": "C to 1 Ir", "OH*": "O to 2 Ir"}, "along_the_path": {"before": {"eV_against_the_top_on_the_structures_mesh": -0.01, "parting_C2–O3_Å": 1.5, "bonded": "C to 1 Ir; O to 1 Ir"}, "top": {"eV_against_the_top_on_the_structures_mesh": 0.0, "parting_C2–O3_Å": 1.62, "bonded": "C to 1 Ir; O to 1 Ir"}, "after": {"eV_against_the_top_on_the_structures_mesh": -0.92, "parting_C2–O3_Å": 3.17, "bonded": "C to 1 Ir; O to 1 Ir"}}, "at_the_top": {"bonds_to_the_slab_Å": {"C2–Ir(s)": [1.98], "O3–Ir(s)": [2.12]}, "own_bonds_Å": {"O1–C2": 1.18, "C2–O3": 1.62, "O3–H4": 0.98}, "bader_charge_e": -0.36, "bader_charges_e": {"O1": -1.11, "C2": 1.12, "O3": -0.94, "H4": 0.57}, "work_function_eV": {"clean": 5.53, "with_it": 5.56}, "d_band_centre_of_the_bonded_atoms_when_clean_eV": -1.9, "largest_move_of_a_slab_atom_Å": 0.06, "wavenumbers_cm-1": "239i 41 92 163 289 370 441 522 670 990 1797 3558", "structure_Å": "O1 0.00 0.00 3.06; C2 -0.28 0.41 1.98; O3 -1.32 1.65 2.02; H4 -1.94 1.54 2.78; Ir(s) 0.06 0.06 0.06; Ir(s) -2.07 1.82 0.04"}}, "run_times": ["a search for a fragment's poses with the learned potential PET-MAD (76 atoms): 572 s on 16 vCPUs (AMD EPYC).", "a search for a step's saddles with the learned potential PET-MAD (76 atoms): 1,733 s on 16 vCPUs (AMD EPYC).", "rev-vdW-DF2 search for a saddle and its ends in our DFT code, with the learned potential PET-MAD choosing the steps, 2 runs (76 atoms): 1,182 to 1,716 s each on 16 vCPUs (Intel Xeon).", "rev-vdW-DF2 relaxation of a slab in our DFT code (72 atoms): 37 s on 16 vCPUs (AMD EPYC).", "rev-vdW-DF2 single point on a slab in our DFT code, with a search for lower electronic states, 3 runs (72 to 76 atoms): 23 to 797 s each on 16 vCPUs (AMD EPYC, Intel Xeon).", "r²SCAN+rVV10 single point on a slab in our DFT code, with a search for lower electronic states, 2 runs (72 to 76 atoms): 120 to 259 s each on 16 vCPUs (AMD EPYC, Intel Xeon).", "optB88-vdW single point on a slab in our DFT code, with a search for lower electronic states, 2 runs (72 to 76 atoms): 48 to 62 s each on 16 vCPUs (AMD EPYC).", "RPBE single point on a slab in our DFT code, with a search for lower electronic states, 2 runs (72 to 76 atoms): 37 to 261 s each on 16 vCPUs (AMD EPYC, Intel Xeon).", "searches for saddles and their ends with a learned potential, and not DFT (76 atoms): 25 s on one shared H100.", "rev-vdW-DF2 force constants of an adsorbate by finite differences in our DFT code (76 atoms): 608 s on 16 vCPUs (Intel Xeon)."]}